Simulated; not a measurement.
{"formula": "Ba2LaTaO6", "space_group": "C2/m", "property": "point defect", "of": {"defect": "O vacancy", "site": ["O", "8j", 0.0394, 0.269, 0.3145]}, "method": {"name": "DD-RSH-CAM supercell at one k-point, with the atoms held where r²SCAN left them after a search in PBEsol, and corrected for its size", "program": "VASP 6.6.1, with our DFT code for the band gap and the permittivities, and pydefect 0.10.1 for the correction", "known_error": "Seven anion vacancies' levels were 0.2 eV from measured ones on average."}, "notes": ["VASP then ran DD-RSH-CAM on three of the defect's structures and on the perfect cell, with the atoms held. Those are the states that were stable in r²SCAN or might become so, and the hybrid hasn't tested any other charge. The valence-band top is the perfect cell's highest level, moved by r²SCAN's step from its k-point to the true top, and the gap of 6.3 eV is DD-RSH-CAM's by our DFT code. These values leave out spin–orbit coupling, which hardly changes the ground state's gap. DD-RSH-CAM's share of exact exchange falls from 100% at short range to 23% at long range, which is the inverse of the crystal's electronic permittivity, and is half way between at 0.3 Å. Where a band edge is made of d levels whose shell isn't full, DD-RSH-CAM's gap can be far too wide: by 1 to 3 eV in the monoxides from MnO to NiO (Liu et al., 2020, J. Phys.: Condens. Matter 32, 015502). In our tests it is 0.7 eV too wide in TiO₂, whose shell is empty, and in LiCoO₂, whose cobalt has no moment, it is 6.5 eV where HSE06 gives 4.2.", "The remaining notes are on the crystal's structure and ground state.", "In a wide-gap oxide of Ti, V, Nb, Ta, Mo or W, the gap in r²SCAN is typically 0 to 15% below the measured edge of absorption, by our tests."], "caution": "Some of these results are doubtful; see the notes after them.", "values": {"host_band_gap_eV": 6.31, "stable_charges": [2, 1, 0], "further_charges_may_be_stable": true, "transition_levels": [{"charges": "+2/+1", "above_valence_band_eV": 4.48, "below_conduction_band_eV": 1.83}, {"charges": "+1/0", "above_valence_band_eV": 5.2, "below_conduction_band_eV": 1.11}]}, "structure": {"cell": {"a": 10.533, "b": 6.094, "c": 6.169, "beta": 125.14}, "sites": [["Ba", "4i", 0.2479, 0, 0.7412], ["La", "2a", 0, 0, 0], ["Ta", "2d", 0, 0.5, 0.5], ["O", "4i", 0.2738, 0, 0.2023], ["O", "8j", 0.0394, 0.269, 0.3145]], "relaxed_in": "r²SCAN", "starting_structure": "a calculated one from the Materials Project"}, "ground_state": {"method": "r²SCAN", "program": "our DFT code", "energy_above_hull_meV_per_atom": 0, "magnetic_order": "none"}, "notes_on_the_results": {"notes": ["Charges from +2 to 0 were calculated, in a supercell of 60 atoms whose images lie 10.5 Å apart. There, at one mean-value k-point, away from Γ, VASP relaxed eight defect structures with PBEsol, and then, with r²SCAN, the best at each charge that the defect held. A relaxation stops, often at its first step in the second functional, once it is predicted to gain under 4 meV more in the first or 8 meV in the second, and that gain is counted. One that runs out of steps may have up to 50 meV left. The size correction (after Kumagai and Oba) uses a static permittivity of 30 to 48 by axis. Of two sites it is on the one that is lowest at a charge of +2, by 0.02 eV in PBEsol. Its other charges were started only there, and on another site its levels may differ.", "As the Fermi level rises through the gap, the defect's charge goes from +2 to +1, then 0. (+2/+1) lies 4.48 eV above the valence-band top and 1.83 eV below the conduction-band bottom. (+1/0) lies 5.20 eV above the valence-band top and 1.11 eV below the conduction-band bottom. No negative state was found to be stable in the gap.", "Counting from the valence-band top, the study from r²SCAN's energies, in HSE06's gap of 5.1 eV, has (+2/+1) at 3.69 eV; (+1/0) at 4.43 eV. That puts (+2/+1) 1.41 eV and (+1/0) 0.67 eV below HSE06's conduction-band bottom.", "At a charge of +2, its nearest Ta (at first 2.00 Å away) moves about 0.1 Å outwards, and its nearest La (at first 2.39 Å away) moves about 0.05 Å outwards. At a charge of +1, with one unpaired electron and 70% of the atoms' spin on one Ta, one La, two Ba and one O, its nearest Ta (at first 2.00 Å away) moves about 0.1 Å outwards, and its nearest La (at first 2.39 Å away) moves about 0.05 Å outwards. At a charge of 0, its nearest Ta (at first 2.00 Å away) moves about 0.05 Å outwards, and its nearest La (at first 2.39 Å away) moves by under 0.05 Å on average.", "No run was made at a negative charge, since the search stops where PBEsol shows no level of the defect's own for more electrons, so such a state isn't ruled out."]}, "run_times": {"this_property": ["Our DFT code, r²SCAN DFPT permittivity and Born charges with their ground state (10 atoms, 60 k-points, further k-points of its own for the field's response): 12 s on 16 vCPUs (AMD EPYC).", "Our DFT code, RPA@r²SCAN dielectric matrix at one q-point with its ground state (10 atoms, 4 k-points, 675 empty bands, 150 eV screening cutoff): 12 s on 16 vCPUs (Intel Xeon).", "Our DFT code, DD-RSH-CAM single point (10 atoms, 3×3×3 k-mesh): 24 s on 16 vCPUs (Intel Xeon).", "Our DFT code, DD-RSH-CAM's screened stand-in single point with band energies (10 atoms, 3×3×3 k-mesh, bands at 8 k-points): 77 s on 16 vCPUs (Intel Xeon).", "Our DFT code, r²SCAN single point (10 atoms, 60 k-points): 7 s on 4 vCPUs (AMD EPYC).", "Our DFT code, HSE06 single point with band energies (10 atoms, 3×3×3 k-mesh, bands at 8 k-points): 31 s on 16 vCPUs (AMD EPYC).", "Our DFT code, r²SCAN single point with band energies (10 atoms, 5×5×5 k-mesh, bands at 4 k-points): 15 s on 4 vCPUs (Intel Xeon).", "Our DFT code, r²SCAN DFPT Γ-point phonons, permittivity and Born charges with their ground state (10 atoms, 60 k-points, further k-points of its own for the field's response): 18 s on 16 vCPUs (AMD EPYC).", "pydefect, finite-size charge corrections, 9 runs: 2 s each on 4 vCPUs (Intel Xeon), summing to 18 s.", "Its runs, timed or not, include those on the perfect crystal, and the semilocal search for the defect's structures."]}}